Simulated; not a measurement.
{"formula": "Rh3Pd2Pt3", "space_group": "C2/m", "property": "relaxed structure and formation energy", "method": {"name": "r²SCAN", "program": "dft", "known_error": "On alloys and other crystals with few anions or none in our tests, it missed measured formation enthalpies by 0.05 eV per atom and volumes by 1.5% on average. Its competing phases and elements may have used any of our builds. Put on one zero, their energies agreed within 0.13 meV per atom in nine of ten, but about one magnetic run in fifty ended in another state."}, "notes": ["A learned potential took the relaxation's first steps, and DFT finished it. No distortion of lower symmetry was looked for, except any that an order of spins or orbitals brings, so the crystal may be unstable against one.", "The values with spin–orbit coupling rest on a further run, with no atom moved and the spins started along c. All the others leave it out.", "The hull is built from a list of measured and predicted phases of these elements, in the same method. Most of those were relaxed by a learned potential and then loosely by DFT, which in a few left the potential's cell as it was.", "In our tests the cohesive energies of 22 transition metals missed by 0.4 eV per atom on average, and a compound carries its elements' errors in proportion.", "The states at the Fermi level are averaged over about 0.1 eV.", "A label such as Rh1 counts that element's sites, in the structure's order.", "The formation energy is relative to fcc Rh, fcc Pd (ferromagnetic in r²SCAN, unlike the real metal; the moments lower that metal by about 10 meV per Pd atom) and fcc Pt.", "Our list of phases has no other structure of this formula, so none was compared.", "The magnetic orders were compared without spin–orbit coupling, which is strong on Rh, and can change which is lowest.", "r²SCAN can give a metal moments that are too large, or that the real one lacks, and can choose the wrong order."], "values": {"formation_energy_eV_per_atom": 0.01, "energy_above_hull_meV_per_atom": 41, "cohesive_energy_eV_per_atom": 5.19, "band_gap_eV": 0.0, "states_at_fermi_level_per_eV_per_atom": 1.51, "unenhanced_sommerfeld_coefficient_mJ_per_K2_per_mol_of_atoms": 3.56, "density_g_per_cm3": 15.65, "volume_Å3_per_atom": 14.68, "magnetic_order": "ferromagnetic", "kind_of_order_is_decided_in_this_method": true, "net_moment_μB_per_formula_unit": 3.98, "formation_energy_with_spin_orbit_eV_per_atom": 0.003, "band_gap_with_spin_orbit_eV": 0.0, "states_at_fermi_level_with_spin_orbit_per_eV_per_atom": 1.56, "dimensions_of_bonding": 3, "is_polar": false, "nearest_neighbours_Å": {"Rh–Rh": 2.67, "Rh–Pt": 2.73, "Pd–Pt": 2.74, "Rh–Pd": 2.74}, "neighbours": {"Rh1": "4 Rh at 2.73 Å, 2 Pd at 2.74 Å and 6 Pt at 2.75 Å [cuboctahedron]", "Rh2": "3 Rh (1 at 2.67 and 2 at 2.73 Å), 5 Pt (2 at 2.73, 2 at 2.75 and 1 at 2.79 Å) and 4 Pd (2 at 2.76 and 2 at 2.77 Å) [cuboctahedron]", "Pd": "5 Rh (1 at 2.74, 2 at 2.76 and 2 at 2.77 Å), 5 Pt (2 at 2.74, 2 at 2.75 and 1 at 2.76 Å) and 2 Pd at 2.75 Å [cuboctahedron]", "Pt1": "6 Rh (4 at 2.73 and 2 at 2.75 Å), 4 Pt at 2.75 Å and 2 Pd at 2.76 Å [cuboctahedron]", "Pt2": "4 Pd (2 at 2.74 and 2 at 2.75 Å), 3 Pt at 2.75 Å and 5 Rh (4 at 2.75 and 1 at 2.79 Å) [cuboctahedron]"}, "lowest_mixture_of_other_formulas": [{"formula": "PdPt", "space_group": "R-3m", "share_of_atoms": 0.5, "formation_energy_eV_per_atom": -0.04, "structure_is_from": "the Materials Project"}, {"formula": "Rh3Pt", "space_group": "I4/mmm", "share_of_atoms": 0.5, "formation_energy_eV_per_atom": -0.023, "structure_is_from": "the Materials Project"}], "energy_above_that_mixture_meV_per_atom": 41}, "structure": {"cell": {"a": 5.502, "b": 10.997, "c": 4.761, "beta": 125.39}, "sites": [["Rh", "2a", 0, 0, 0], ["Rh", "4h", 0, 0.3784, 0.5], ["Pd", "4g", 0, 0.2491, 0], ["Pt", "2b", 0, 0.5, 0], ["Pt", "4h", 0, 0.1252, 0.5]], "relaxed_in": "r²SCAN", "before_relaxation": {"source": "a calculated one from the Alexandria database", "space_group": "C2/m", "cell": {"a": 5.54, "b": 11.111, "c": 4.782, "beta": 125.3}, "sites": [["Rh", "2a", 0, 0, 0], ["Rh", "4h", 0, 0.379, 0.5], ["Pd", "4g", 0, 0.2488, 0], ["Pt", "2b", 0, 0.5, 0], ["Pt", "4h", 0, 0.1255, 0.5]]}}, "notes_on_the_results": {"notes": ["Spin–orbit coupling takes its largest spin moment from 0.85 to 0.37 μB."]}, "run_times": {"relaxation_and_ground_state": ["The learned potential PET-MAD, first guess at the structure, which DFT may not use (8 atoms): 16 s on 4 vCPUs (AMD EPYC).", "r²SCAN single point, 11 runs (8 atoms): from 14 s (320 k-points, light settings) to 36 s (320 k-points, spin-polarised, light settings) on 4 vCPUs (AMD EPYC), summing to 5.1 min.", "r²SCAN single point, 26 runs: from 10 s (8 atoms, 825 k-points) to 26 s (16 atoms, 160 k-points, spin-polarised, light settings) on 16 vCPUs (AMD EPYC), summing to 8.8 min.", "r²SCAN relaxation, 4 runs (8 atoms): from 11 s (320 k-points, 5 steps) to 56 s (825 k-points, spin-polarised, 5 steps) on 16 vCPUs (AMD EPYC), summing to 1.9 min.", "r²SCAN single point with band energies (8 atoms, 825 k-points, bands at 524 k-points, spin-polarised): 50 s on 16 vCPUs (AMD EPYC).", "r²SCAN single point with density of states (8 atoms, 162 k-points, 1,296-point k-mesh for the density of states, spin-polarised): 17 s on 16 vCPUs (AMD EPYC).", "r²SCAN+SOC single point with density of states (8 atoms, 162 k-points, 1,296-point k-mesh for the density of states): 67 s on 16 vCPUs (AMD EPYC).", "Together these used 3.8 vCPU-hours."]}}